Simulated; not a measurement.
{"material": "amorphous Hf₀.₇Nb₀.₃O₁.₈₄N₀.₂ on GaN", "family": "amorphous insulators on GaN and silicon carbide", "design": {"channel": "GaN", "host": "Hf", "guest": "Nb", "share": 0.3, "nitrogen": 0.1}, "what": "one cell of amorphous Hf₀.₇Nb₀.₃O₁.₈₄N₀.₂", "formula": "Hf23Nb10N6O62", "method": "Quenched from the melt with the learned potential PET-MAD, which also gave the vibrations, and relaxed with its cell in r²SCAN (our DFT code). The gap with vibrations is from one snapshot, so its difference from the gap at rest is noisy. A gap is at Γ. It passes over one filled level for every 20 anions, and up to as many empty ones that are spread over fewer than ten atoms. The optical permittivity is from r²SCAN in VASP.", "check_against_measurements": {"summary": "Barriers for holes were compared with 18 photoemission values from three groups, mostly of simple oxides on GaN. A change of insulator within one group's values was 0.63 eV off, against 1.03 eV for predicting no change, but among the metal oxides alone it was hardly better than predicting no change. Barriers for electrons failed the same check (1.6 eV off, no better than no change), and oxynitrides, the interface's own dipole and the other properties are unchecked.", "properties": {"barrier for holes": {"bar": "missed, with an error in a change of 0.63 eV, where 0.5 was allowed and predicting no change gives 1.03", "least_change_taken_as_resolved": "0.65 eV"}}, "failed": {"barrier for electrons": "an error in a change of 1.63 eV, against a bar of 0.50 and 1.60 for predicting no change"}}, "known_limit": "Against 12 measured cases on GaN and SiC, ten of this method's conduction edges were within about 0.8 eV, as often high as low. MgO's was about 3 eV too low, and that of an oxide of Al and Ti 1.5 eV too high. So a change in the barrier for electrons between insulators was no better than predicting none.", "caveats": ["By our own rule, a cell is partly crystallised if its cations' strongest Bragg peak is over half a perfect crystal's. Glassy ones have 0.15 to 0.4 of it, and some lie between.", "The hybrid's gaps of these glasses can miss those of real films by about 2 eV either way. Silica's is 9.9 eV against a measured 8.9 (Afanas'ev and Stesmans, 2000), and MgO's barriers on GaN are 2.3 eV for holes and 0.1 for electrons, against a measured 1.2 and 2.8 (Supardan and colleagues, 2019)."], "quench_ps": 13.8, "partly_crystallised": false, "density_g_cm3": 7.388, "optical_permittivity_zz": 4.552, "gap_ev": {"r2scan": 3.565, "hse06": 4.533, "dielectric_dependent_pbe0": 5.037, "dielectric_dependent_pbe0_with_vibrations": 4.805}, "cations": {"Hf": {"anions_around": 6.304, "median_bond_angstrom": 2.126}, "Nb": {"anions_around": 5.7, "median_bond_angstrom": 1.968}}, "largest_force_left_ev_angstrom": 0.058, "structure_from_learned_potential": {"lattice_angstrom": [[11.122, 0.0, 0.0], [0.0, 11.122, 0.0], [0.0, 0.0, 11.122]], "sites_fractional": [["O", 0.6772, 0.1381, 0.9451], ["O", 0.7047, 0.4109, 0.3939], ["O", 0.5721, 0.2483, 0.5129], ["O", 0.7398, 0.1881, 0.6863], ["Hf", 0.7249, 0.3104, 0.0316], ["Nb", 0.9389, 0.594, 0.6057], ["N", 0.7675, 0.1043, 0.4464], ["Hf", 0.8634, 0.0432, 0.6327], ["O", 0.4274, 0.7218, 0.7689], ["O", 0.8042, 0.3562, 0.8719], ["Hf", 0.8927, 0.5832, 0.1361], ["O", 0.2098, 0.5194, 0.3764], ["Nb", 0.411, 0.242, 0.47], ["O", 0.4327, 0.1678, 0.8113], ["O", 0.4533, 0.6359, 0.9842], ["Hf", 0.6048, 0.0857, 0.7709], ["Hf", 0.7547, 0.2861, 0.5125], ["Hf", 0.7271, 0.0229, 0.0852], ["O", 0.2037, 0.831, 0.6164], ["Hf", 0.0991, 0.5302, 0.8757], ["O", 0.8177, 0.6542, 0.5078], ["O", 0.3432, 0.5835, 0.5666], ["O", 0.1138, 0.3208, 0.2099], ["Hf", 0.288, 0.2959, 0.7855], ["O", 0.0237, 0.4662, 0.5212], ["O", 0.6396, 0.8598, 0.4047], ["O", 0.8015, 0.4254, 0.6396], ["O", 0.9775, 0.5067, 0.0031], ["O", 0.0704, 0.6537, 0.7122], ["N", 0.404, 0.3288, 0.3285], ["O", 0.659, 0.8714, 0.9895], ["N", 0.8407, 0.9512, 0.231], ["O", 0.8947, 0.8955, 0.5149], ["Hf", 0.802, 0.7961, 0.3855], ["N", 0.1301, 0.9067, 0.0571], ["O", 0.7663, 0.4524, 0.1503], ["O", 0.5636, 0.0231, 0.6086], ["O", 0.1308, 0.2768, 0.6803], ["O", 0.3318, 0.4239, 0.1052], ["N", 0.3357, 0.1376, 0.0843], ["Nb", 0.1205, 0.1585, 0.5452], ["Hf", 0.8089, 0.8119, 0.8683], ["Hf", 0.2078, 0.4562, 0.5595], ["Hf", 0.3676, 0.5124, 0.271], ["O", 0.4434, 0.098, 0.3706], ["O", 0.2792, 0.1206, 0.5422], ["O", 0.6344, 0.4672, 0.9466], ["Nb", 0.52, 0.7887, 0.916], ["O", 0.0787, 0.6884, 0.1264], ["Hf", 0.1191, 0.674, 0.3097], ["Nb", 0.4109, 0.5658, 0.7155], ["O", 0.5904, 0.0607, 0.1951], ["O", 0.2867, 0.6714, 0.2087], ["O", 0.9029, 0.296, 0.3608], ["O", 0.9905, 0.5278, 0.2819], ["O", 0.9915, 0.4597, 0.7537], ["O", 0.8038, 0.1864, 0.1482], ["O", 0.7374, 0.6616, 0.2648], ["Nb", 0.2297, 0.7705, 0.0595], ["Hf", 0.7201, 0.5165, 0.7909], ["O", 0.1556, 0.8468, 0.3391], ["O", 0.2164, 0.946, 0.8395], ["O", 0.756, 0.9521, 0.755], ["Hf", 0.9187, 0.2978, 0.7432], ["O", 0.8856, 0.9573, 0.9862], ["O", 0.863, 0.7309, 0.0288], ["O", 0.0463, 0.0823, 0.3998], ["O", 0.5702, 0.5188, 0.6926], ["Hf", 0.9648, 0.8526, 0.126], ["Nb", 0.4702, 0.4684, 0.0084], ["O", 0.528, 0.5237, 0.1692], ["O", 0.046, 0.1481, 0.0503], ["O", 0.3827, 0.86, 0.0158], ["O", 0.4965, 0.9475, 0.8425], ["O", 0.6554, 0.6957, 0.8547], ["Nb", 0.6438, 0.5283, 0.2963], ["O", 0.1686, 0.3055, 0.4469], ["N", 0.1998, 0.6932, 0.9069], ["Hf", 0.5987, 0.025, 0.4388], ["O", 0.9311, 0.2191, 0.5769], ["Nb", 0.1483, 0.8009, 0.7715], ["O", 0.0454, 0.6974, 0.4888], ["O", 0.2386, 0.4876, 0.7397], ["O", 0.2082, 0.1568, 0.883], ["O", 0.8431, 0.6513, 0.7546], ["O", 0.1809, 0.3737, 0.9243], ["Hf", 0.3514, 0.0384, 0.9254], ["Hf", 0.8861, 0.1114, 0.3063], ["Nb", 0.0442, 0.3805, 0.3446], ["Hf", 0.1891, 0.2504, 0.0596], ["O", 0.5047, 0.5674, 0.381], ["Hf", 0.0811, 0.8788, 0.4934], ["O", 0.5503, 0.3055, 0.0859], ["O", 0.9455, 0.1251, 0.7992], ["O", 0.9413, 0.7441, 0.275], ["O", 0.414, 0.4226, 0.8503], ["O", 0.3512, 0.3416, 0.6076], ["Hf", 0.0519, 0.0331, 0.9153], ["O", 0.0551, 0.0199, 0.6253], ["Hf", 0.4632, 0.1873, 0.1987], ["O", 0.9925, 0.8607, 0.8101]]}, "structure_after_r2scan": {"lattice_angstrom": [[11.152, -0.022, 0.037], [-0.022, 11.103, 0.082], [0.037, 0.082, 11.092]], "sites_fractional": [["O", 0.6747, 0.1384, 0.9491], ["O", 0.7063, 0.416, 0.3949], ["O", 0.5738, 0.2487, 0.5068], ["O", 0.7407, 0.1904, 0.6859], ["Hf", 0.725, 0.3087, 0.0315], ["Nb", 0.941, 0.5941, 0.6063], ["N", 0.7698, 0.1035, 0.4488], ["Hf", 0.862, 0.0421, 0.6299], ["O", 0.4315, 0.7295, 0.7647], ["O", 0.8069, 0.3563, 0.874], ["Hf", 0.8935, 0.5834, 0.1364], ["O", 0.2106, 0.5181, 0.3761], ["Nb", 0.4112, 0.2393, 0.4709], ["O", 0.4332, 0.1687, 0.8104], ["O", 0.4526, 0.6328, 0.9786], ["Hf", 0.6039, 0.0859, 0.768], ["Hf", 0.7558, 0.2866, 0.5109], ["Hf", 0.7261, 0.022, 0.0872], ["O", 0.2021, 0.8327, 0.6151], ["Hf", 0.0991, 0.5301, 0.873], ["O", 0.8204, 0.6559, 0.511], ["O", 0.3461, 0.5848, 0.566], ["O", 0.1134, 0.3168, 0.2125], ["Hf", 0.289, 0.2962, 0.786], ["O", 0.0256, 0.4665, 0.5214], ["O", 0.6402, 0.8591, 0.409], ["O", 0.8013, 0.4255, 0.6395], ["O", 0.979, 0.5086, 0.0043], ["O", 0.0679, 0.6578, 0.7116], ["N", 0.4018, 0.3253, 0.3265], ["O", 0.6574, 0.8715, 0.9928], ["N", 0.8412, 0.9491, 0.2359], ["O", 0.8972, 0.8947, 0.5142], ["Hf", 0.8018, 0.7978, 0.3851], ["N", 0.1302, 0.9069, 0.0529], ["O", 0.7627, 0.4553, 0.1492], ["O", 0.5656, 0.0271, 0.6058], ["O", 0.1323, 0.2772, 0.6819], ["O", 0.3303, 0.4166, 0.1036], ["N", 0.3369, 0.1352, 0.0849], ["Nb", 0.1199, 0.1579, 0.5504], ["Hf", 0.8082, 0.8132, 0.8712], ["Hf", 0.2102, 0.456, 0.5595], ["Hf", 0.3665, 0.5099, 0.2684], ["O", 0.4376, 0.0947, 0.3743], ["O", 0.2778, 0.1195, 0.5477], ["O", 0.6322, 0.4621, 0.9423], ["Nb", 0.5197, 0.7866, 0.9137], ["O", 0.0784, 0.6899, 0.1248], ["Hf", 0.119, 0.6735, 0.3083], ["Nb", 0.4108, 0.5714, 0.7161], ["O", 0.5949, 0.0617, 0.2087], ["O", 0.2848, 0.6683, 0.2045], ["O", 0.9012, 0.2962, 0.3618], ["O", 0.9948, 0.5256, 0.2793], ["O", 0.9919, 0.4591, 0.7529], ["O", 0.8042, 0.1856, 0.1489], ["O", 0.7327, 0.6647, 0.2683], ["Nb", 0.2289, 0.7701, 0.0556], ["Hf", 0.7203, 0.5167, 0.7882], ["O", 0.1504, 0.8481, 0.3317], ["O", 0.2183, 0.9488, 0.835], ["O", 0.7547, 0.9533, 0.7559], ["Hf", 0.9176, 0.2972, 0.7432], ["O", 0.8843, 0.96, 0.9909], ["O", 0.8633, 0.7324, 0.0308], ["O", 0.0473, 0.081, 0.4019], ["O", 0.5693, 0.5246, 0.6931], ["Hf", 0.9662, 0.8534, 0.1283], ["Nb", 0.4705, 0.4634, 0.008], ["O", 0.5253, 0.5264, 0.1637], ["O", 0.0467, 0.1468, 0.0543], ["O", 0.3829, 0.8592, 0.015], ["O", 0.4988, 0.9487, 0.8429], ["O", 0.6564, 0.6964, 0.8564], ["Nb", 0.6424, 0.5281, 0.2921], ["O", 0.1681, 0.3049, 0.4491], ["N", 0.2012, 0.6932, 0.9024], ["Hf", 0.5994, 0.0247, 0.4331], ["O", 0.9331, 0.2185, 0.5771], ["Nb", 0.1453, 0.8058, 0.7714], ["O", 0.0483, 0.6977, 0.4871], ["O", 0.2389, 0.4894, 0.738], ["O", 0.2094, 0.1568, 0.887], ["O", 0.8433, 0.6509, 0.7569], ["O", 0.1797, 0.3734, 0.924], ["Hf", 0.3518, 0.0368, 0.9256], ["Hf", 0.8886, 0.111, 0.3071], ["Nb", 0.0448, 0.3789, 0.3463], ["Hf", 0.1908, 0.2501, 0.0617], ["O", 0.5011, 0.5633, 0.3763], ["Hf", 0.082, 0.8805, 0.4897], ["O", 0.5505, 0.3051, 0.0897], ["O", 0.9454, 0.1256, 0.7998], ["O", 0.939, 0.7385, 0.2739], ["O", 0.4131, 0.4235, 0.8488], ["O", 0.3515, 0.3402, 0.6068], ["Hf", 0.0521, 0.0365, 0.9166], ["O", 0.0534, 0.0175, 0.6275], ["Hf", 0.4615, 0.1842, 0.2017], ["O", 0.9891, 0.8623, 0.8134]]}, "run_times": ["r²SCAN and HSE06 on the channel's crystal in our DFT code (4 atoms): 11 s on 16 vCPUs (Intel Xeon).", "melt, quench and vibrations of the glass with PET-MAD, 6 runs (101 atoms): 1,010 to 2,439 s each on 4 vCPUs (AMD EPYC, Intel Xeon).", "r²SCAN relaxation of the glass in our DFT code, 6 runs (101 atoms): 142 to 716 s each on 16 vCPUs (AMD EPYC, Intel Xeon).", "levels of the glass in our DFT code, once with HSE06 and twice with dielectric-dependent PBE0, 6 runs (101 atoms): 367 to 940 s each on 16 vCPUs (AMD EPYC, Intel Xeon).", "melt and quench of the insulator on the channel with PET-MAD, 10 runs (280 atoms): 668 to 1,831 s each on 16 vCPUs (AMD EPYC, Intel Xeon).", "r²SCAN relaxation of the stack in our DFT code, 10 runs (370 atoms): 425 to 1,279 s each on 16 vCPUs (Intel Xeon)."]}